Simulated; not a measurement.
{"formula": "PtI3", "space_group": "C2/c", "property": "point defect", "of": {"defect": "I vacancy", "site": ["I", "8f", 0.1314, 0.4348, 0.1382]}, "method": {"name": "HSE06 supercell at one k-point, with the atoms held where r²SCAN+rVV10 left them after a search in PBEsol, and corrected for its size", "program": "VASP 6.6.1, with our DFT code for the band gap and the permittivities, and pydefect 0.10.1 for the correction", "known_error": "Seven anion vacancies' levels were 0.5 eV from measured ones on average."}, "caution": "Some of these results are doubtful; see the notes after them.", "structure": {"cell": {"a": 6.737, "b": 12.034, "c": 13.333, "beta": 100.94}, "sites": [["Pt", "4c", 0.25, 0.25, 0], ["Pt", "4e", 0, 0.595, 0.25], ["I", "8f", 0.1075, 0.246, 0.6208], ["I", "8f", 0.1314, 0.4348, 0.1382], ["I", "8f", 0.1443, 0.0992, 0.1229]], "relaxed_in": "r²SCAN+rVV10", "starting_structure": "a calculated one from the Materials Project"}, "values": {"host_band_gap_eV": 1.0, "stable_charges": [0, -1], "transition_levels": [{"charges": "0/-1", "above_valence_band_eV": 0.7, "below_conduction_band_eV": 0.3}]}, "ground_state": {"method": "r²SCAN+rVV10", "program": "our DFT code", "energy_above_hull_meV_per_atom": 0, "magnetic_order": "none"}, "notes_on_the_results": {"notes": ["Charges from +3 to −1 were calculated, in a supercell of 48 atoms whose images lie 11.8 Å apart. There, at one mean-value k-point, away from Γ, VASP relaxed 16 defect structures with PBEsol, and then, with r²SCAN+rVV10, the best at each charge that the defect held. A relaxation stops, often at its first step in the second functional, once it is predicted to gain under 4 meV more in the first or 8 meV in the second, and that gain is counted. One that runs out of steps may have up to 50 meV left. The size correction (after Kumagai and Oba) uses a static permittivity of 10 to 24 by axis, from our DFT code's perturbation theory with r²SCAN. That functional gives this crystal a direct gap of only 0.47 eV, so the permittivity is a rough one, from a coarse k-mesh that avoids the points of high symmetry. Of three sites it is on the one that is lowest at a charge of +1, by 0.62 and 1.03 eV in PBEsol. Its other charges were started only there, and on another site its levels may differ.", "VASP then ran HSE06 on three of the defect's structures and on the perfect cell, with the atoms held. Those are the states that were stable in r²SCAN or might become so, and the hybrid hasn't tested any other charge. The valence-band top is the perfect cell's highest level, moved by r²SCAN's step from its k-point to the true top, and the gap of 1.0 eV is HSE06's by our DFT code. These values leave out spin–orbit coupling, which narrows the ground state's gap by 0.05 eV.", "As the Fermi level rises through the gap, the defect's charge goes from 0 to −1. (0/−1) lies 0.70 eV above the valence-band top and 0.30 eV below the conduction-band bottom. No positive state was found to be stable in the gap (though the crossing (+1/0) lies only 0.06 eV inside the valence band).", "Counting from the valence-band top, the study from r²SCAN+rVV10's energies, in the same gap, has (+1/0) at 0.20 eV; (0/−1) at 0.81 eV.", "At a charge of 0, with one unpaired electron and 81% of the atoms' spin on one Pt and one I, its 2 nearest Pt (at first 2.69 to 3.09 Å away) move about 0.1 Å outwards. At a charge of −1, its 2 nearest Pt (at first 2.69 to 3.09 Å away) move by up to 0.2 Å inwards.", "The remaining notes are on the crystal's structure and ground state.", "The ground state's band edges weren't searched for again with spin–orbit coupling, so its gap with that may be too wide.", "In r²SCAN+rVV10, a gap as narrow as this crystal's is often half the real one, or less."]}, "run_times": {"this_property": ["Our DFT code, r²SCAN single point (16 atoms, 24 k-points): 19 s on 4 vCPUs (AMD EPYC).", "Our DFT code, r²SCAN single point (16 atoms, 80 k-points): 18 s on 16 vCPUs (AMD EPYC).", "Our DFT code, r²SCAN single point with band energies, 2 runs (16 atoms, 50 k-points): 17 s (bands at 30 k-points) and 24 s (bands at 75 k-points) on 16 vCPUs (AMD EPYC).", "Our DFT code, r²SCAN single point with band energies (16 atoms, 45 k-points, bands at 4 k-points): 29 s on 4 vCPUs (Intel Xeon).", "Our DFT code, HSE06 single point with band energies (16 atoms, 30 k-points, bands at 10 k-points): 8.9 min on 32 vCPUs (Intel Xeon).", "Our DFT code, r²SCAN DFPT permittivity and Born charges with their ground state (16 atoms, 24 k-points): 7.6 min on 16 vCPUs (AMD EPYC).", "Our DFT code, r²SCAN DFPT Γ-point phonons with their ground state (16 atoms, 24 k-points): 2.6 min on 16 vCPUs (Intel Xeon).", "pydefect, finite-size charge corrections, 17 runs: 1 to 4 s each on 4 vCPUs, summing to 40 s.", "Its runs, timed or not, include those on the perfect crystal, and the semilocal search for the defect's structures."]}}